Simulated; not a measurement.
{"formula": "RbCaRuCl6", "space_group": "P312", "property": "magnetic ground state among collinear orders", "method": {"name": "r²SCAN+rVV10", "program": "dft", "known_error": "On insulators without a U in our tests, it told rightly whether a magnet has a net moment or is an antiferromagnet in 124 of 135, missed measured ordered moments by 0.4 μB on average, and gave an order to 9 of 22 that really have none. Its competing phases and elements may have used any of our builds. Put on one zero, their energies agreed within 0.13 meV per atom in nine of ten, but about one magnetic run in fifty ended in another state."}, "notes": ["The moments are spins alone, and a site's is that within a sphere whose radius is about 0.4 of its atom's shortest bond. That holds only a third to three quarters of a 4d or 5d ion's spin.", "Without a U, the gap in r²SCAN+rVV10 of a compound with moments on an open d shell can be several times too narrow."], "caution": "Some of these results are doubtful; see the notes after them.", "values": {"magnetic_order": "antiferromagnetic", "kind_of_order_is_decided_in_this_method": false, "net_moment_μB_per_formula_unit": 0.0, "site_moments_μB": {"Ru": [0.75, -0.75]}, "list_of_orders": [{"order": "the ground state's order (spins opposed in 2/3 of the Ru–Ru pairs at 6.63 Å and all at 7.11 Å)", "energy_meV_per_magnetic_atom": -0.8}, {"order": "spins opposed in none of the Ru–Ru pairs at 6.63 Å and all at 7.11 Å", "energy_meV_per_magnetic_atom": -0.5}, {"order": "spins opposed in 2/3 of the Ru–Ru pairs at 6.63 Å and none at 7.11 Å", "energy_meV_per_magnetic_atom": -0.4}, {"order": "parallel spins", "energy_meV_per_magnetic_atom": 0}]}, "structure": {"cell": {"a": 6.63, "c": 7.112}, "sites": [["Rb", "1a", 0, 0, 0], ["Ca", "1d", "1/3", "2/3", 0.5], ["Ru", "1f", "2/3", "1/3", 0.5], ["Cl", "6l", 0.3782, 0.0389, 0.6953]], "relaxed_in": "r²SCAN+rVV10", "starting_structure": "a calculated one from the Alexandria database"}, "ground_state": {"method": "r²SCAN+rVV10", "program": "dft", "energy_above_hull_meV_per_atom": 69}, "notes_on_the_results": {"notes": ["By their coarse meshes of k-points, the list's energies can be several meV off.", "The lowest orders that were compared lie within 1 meV per magnetic atom of each other, so in this method the crystal would order only below about 10 K, if at all, unless other pairs of spins couple more strongly.", "The magnetic order is undecided, since the lowest states are too close to rank with confidence. One of them has a net moment of 1.0 μB per formula unit, and the values are for another. Spins are opposed in 2/3 of the Ru–Ru pairs at 6.63 Å and in all at 7.11 Å. The spins form alternating (101) layers, 4.5 Å apart. With its spins parallel, the net moment is 1.00 μB per formula unit, which counts the spin outside the spheres too.", "This is the lowest state found from five collinear starts. The list's distances and energies, per Ru, are from rougher runs with fewer k-points, on the structure relaxed from parallel spins. With the full k-points, and relaxed only where that promised a gain, this state lies 0.8 meV per Ru below parallel spins. Relaxing this order promised next to no gain, so its structure is the one to which the parallel start relaxed. The gap depends on the order: in r²SCAN+rVV10 and on the same k-points, another state, with a net moment of 1.0 μB per formula unit, has a gap that is 0.15 eV narrower. The list leaves out the state without moments, which lies at +357.", "The ground state leaves out spin–orbit coupling, which is strong on Ru, and can change or remove the moments, and with them the order and any gap."]}}